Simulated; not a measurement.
{"step": "Al(C2H5)3* → Al(C2H5)2* + C2H5*", "covered_by": "Ru*, 24 in the cell, or 22.3 a nm²", "face": "RuAl(100)", "about": "Part of a network of reactions for the thermal atomic layer deposition of RuAl on itself. The slab was cut from the crystal at rev-vdW-DF2's lattice (a = 2.993 Å), and is 8.8 Å thick, with its lowest 57% of atoms held and Al outermost. In rev-vdW-DF2 it had the lowest surface energy of 8 endings of 5 low-index faces that aren't polar, each in its smallest cell, at chemical potentials midway between those of the film's equilibria with its two neighbouring solids. In rev-vdW-DF2's tests of this slab with Cl, CO and an adatom, a finer k-mesh than the energies' moved an energy of adsorption by up to 0.02 eV (0.9%), a wider cell (where the site was the same) by 0.02 eV (0.9%), and more held layers by 0.02 eV (1.2%), where the percentages are of those energies' mean size.", "method": "Plane-wave PAW DFT in our DFT code. rev-vdW-DF2 made the structures and vibrations, from starts that learned potentials proposed, and r²SCAN+rVV10, optB88-vdW and RPBE are single points on those structures. optB88-vdW is close kin to rev-vdW-DF2, so their agreement shows little. RPBE has no dispersion, so it binds large fragments too weakly, to the slab and to each other. A star marks what is adsorbed. Energies are electronic, with no zero-point energy unless they say so. PET-MAD ran with D3 dispersion. The slab is Al48Ru36, with its lowest 48 atoms held, in a cell of 1.07 nm² by 30 Å, with a dipole correction. Its k-mesh is 2×2 shifted for structures and 3×3 for energies, which are extrapolated from a Gaussian smearing of 0.2 eV. Each energy had a search for lower electronic states. rev-vdW-DF2's also tested for a magnet, and the other methods have spin only where it found one. In a bond or a structure the slab's atoms are marked (s) and the layer's (l), and z is from the slab's highest atom under the layer alone. Atoms count as bonded within 1.22 times the sum of their covalent radii plus 0.1 Å, and hollows of different stacking aren't told apart. Wavenumbers are with the slab held still, so by the reduced mass the stretch of a bond to one of its atoms is too low, by up to about half where that atom is much the lighter. The layer is held still too, so the stretch of a heavy atom's bond to one of its light atoms can be several times too low. The layer serves as the surface. Its atoms stay near their places in the lowest arrangement found in which all touch the slab, and none of the slab's moves by over about 1.8 Å. Each energy is taken against that layer alone. Whatever the equation names is added to the whole layer. Whether such a layer would form, or last at a process's temperature, isn't tested here. Each reactant and product is at its lowest found, in a cell of its own with the whole layer.", "the_layer_alone_in_rev-vdW-DF2": {"copies_by_their_bonds": {"Ru to 4 Al and 1 Ru": 12, "Ru to 1 Al": 12}, "contacts_of_bonding_length_between_copies": {"Ru–Ru": 96}}, "search": "The learned potential PET-MAD began 18 scans and 40 guesses with the bonds half made, and refined the lowest. DFT tried 3 of its lowest paths, and a lower one may exist. Moves between sites are taken to be faster than the step.", "known_errors": ["Against 15 barriers of small molecules on Ru, Rh, Ir and NiAl, derived from measurements (three are those of functionals that match molecular beams, one of them RPBE), the mean absolute error was 0.41 eV (46% of the mean size) in rev-vdW-DF2, 0.50 (55%) in r²SCAN+rVV10, 0.35 (39%) in optB88-vdW and 0.16 (18%) in RPBE. On average rev-vdW-DF2 put the 7 from the gas 0.56 eV (77%) too low, the 5 splittings on the surface 0.29 eV (31%) too low and the 3 recombinations 0.28 eV (22%) too high. In rev-vdW-DF2, 29 differences between them of over 0.2 eV (0.87 on average) were 58% off, and 86% had the right sign. So rev-vdW-DF2 missed our pass mark (0.2 eV and 25%, with differences under 50% off and 85% right in sign). RPBE met it. Trends between faces are barely tested. No measured case had a halogen, a precursor or a large ligand, or was on Mo or a silicide.", "In all 26 whole reactions that were checked against tabulated enthalpies (of metal halides, carbonyls and RuO₄), all four methods put the way from the gaseous precursor to the film too far uphill, by a mean 1.6 to 1.9 eV a molecule (47% to 57% of the mean size). Their spread doesn't show this error, and how it's shared among the steps is unknown.", "That check is of clean faces. Among spectators only two values were checked, water's binding among O on Ru and CO's barrier to burning among O on Rh (with 0.44 of a layer, against the measured 0.5), and the mean absolute error was 0.18 eV (20% of the mean size) in rev-vdW-DF2, 0.33 (37%) in r²SCAN+rVV10, 0.18 (21%) in optB88-vdW and 0.27 (30%) in RPBE. These are too few for a pass.", "A lower arrangement may exist. A fragment that is no step's reactant has seldom had such a start.", "Of 161 random states and tops on covered faces, a search twice as long from another seed found one lower by over 0.1 eV for 29 (18%), by 1.12 eV at most, and only a higher one for 25. It found one for 1 of the 2 that had none.", "In 14 random cases with no spin in the narrower cells, VASP's r²SCAN+rVV10 gave the saddles' heights over their two ends within 0.008 eV of this program's on average (1.0% of their mean size), and 0.04 eV at worst."], "outcome": "On the lowest proposed path DFT found no saddle, and its start relaxed straight to the products. The top is no stationary point: DFT relaxed it with its reacting coordinates held where PET-MAD's path was highest, and with springs on any other bond within the adsorbate that was about to part.", "top_above_the_free_molecule_eV": {"covered": {"rev-vdW-DF2": -4.32, "r²SCAN+rVV10": -4.43, "optB88-vdW": -4.08, "RPBE": -1.91, "range": "2.52 eV, 68% of their mean size (0.35 eV without RPBE)", "signs": "agree"}, "clean": {"rev-vdW-DF2": -0.9, "r²SCAN+rVV10": -0.94, "optB88-vdW": -0.95, "RPBE": 0.4}}, "in_rev-vdW-DF2": {"apart": {}, "along_the_path": {"top": {"eV_against_the_top_on_the_structures_mesh": 0.0, "parting_Al1–C2_Å": 2.77, "bonded": "Al to 5 Ru; C to 1 Ru (×4); H to 1 Ru"}, "after": {"eV_against_the_top_on_the_structures_mesh": -0.64, "parting_Al1–C2_Å": 3.19, "bonded": "Al to 5 Ru; C to 1 Ru (×3); H to 1 Ru (×2); C to 2 Ru"}}, "at_the_top": {"bonds_to_the_slab_Å": {"Al1–Ru(l)": [2.48, 2.51, 2.58, 2.6, 2.86], "C2–Ru(l)": [2.14], "C5–Ru(l)": [2.46], "C9–Ru(l)": [2.46], "H10–Ru(l)": [2.01], "C16–Ru(l)": [2.18]}, "own_bonds_Å": {"C2–C5": 1.51, "C5–H6": 1.15, "Al1–C9": 2.05, "C9–H10": 1.15, "C9–C12": 1.54, "Al1–C16": 2.41, "C16–C19": 1.52}, "bader_charge_e": 0.62, "bader_charges_e": {"Al1": 1.92, "C2": -0.2, "C5": -0.08, "C9": -0.64, "C12": 0.03, "C16": -0.3, "C19": 0.01}, "work_function_eV": {"the_layer_alone": 5.1, "with_it": 3.94}, "moment_of_the_cell_μB": {"the_layer_alone": 11.41, "with_it": 1.71}, "wavenumbers_cm-1": "55 63 87 94 114 117 127 149 166 169 193 206 223 240 277 291 294 334 414 439 458 534 555 581 856 861 888 895 925 960 981 989 991 1111 1149 1161 1180 1196 1204 1266 1299 1346 1358 1360 1367 1378 1382 1432 1438 1439 1468 2433 2474 2546 2693 2739 2866 2903 2908 2909 2914 2918 2949 2965 2981 2983", "sum_of_the_atoms_moments_without_their_signs_μB": {"about": "Some moments are opposed, so a change in the cell's moment may be one of their order.", "the_layer_alone": 11.9, "with_it": 5.6}, "structure_Å": "Al1 0.00 0.00 4.46; C2 -2.63 -0.33 5.27; H3 -1.83 -0.05 5.99; H4 -2.89 -1.38 5.52; C5 -3.81 0.59 5.48; H6 -4.74 0.19 4.94; H7 -3.58 1.65 5.20; H8 -4.19 0.65 6.51; C9 0.48 -1.62 5.62; H10 0.58 -2.66 5.16; H11 -0.41 -1.78 6.26; C12 1.76 -1.40 6.44; H13 2.63 -1.25 5.78; H14 1.68 -0.51 7.09; H15 1.99 -2.26 7.09; C16 -0.31 2.22 5.35; H17 -0.22 1.37 6.08; H18 -1.31 2.63 5.58; C19 0.79 3.21 5.72; H20 1.79 2.82 5.51; H21 0.75 3.52 6.78; H22 0.66 4.20 5.17; Ru(l) -2.20 -0.40 3.18; Ru(l) -0.43 2.07 3.18; Ru(l) 2.06 0.39 2.93; Ru(l) -0.11 -0.06 1.61; Ru(l) 0.40 -2.15 3.22; Ru(l) -4.53 1.18 3.20"}}, "notes": ["Al(C2H5)3* has no energy on this layer, as no state was found in which both stay whole.", "Past the top further bonds part, to give Al(C2H5)* + 2 C2H5*, so the path doesn't end at the equation's products."], "doubts": ["Some of these results are doubtful; see the notes after them."], "notes_on_the_results": {"doubts": ["The top had the program's warning on its electronic state: changed order.", "The layer itself may not last. In rev-vdW-DF2 a structure of it in which a copy rose out of contact with the slab lay 0.42 eV lower, and was set aside.", "The layer alone has a moment in r²SCAN+rVV10 that differs from rev-vdW-DF2's by over 2 μB, so that energy may include the slab's own magnetism."]}, "run_times": ["a search for a fragment's layers with the learned potential PET-MAD (109 atoms): 1,472 s on 16 vCPUs (AMD EPYC).", "anneals by molecular dynamics, and relaxations with a learned potential, and not DFT (108 atoms): 94 s on one shared H100.", "relaxations with a learned potential, and not DFT (108 atoms): 1 s on one shared H100.", "rev-vdW-DF2 relaxation of a slab in our DFT code, 3 runs (108 atoms): 149 to 585 s each on 16 vCPUs (AMD EPYC).", "rev-vdW-DF2 single point on a slab in our DFT code, with a search for lower electronic states, 3 runs (108 to 130 atoms): 185 to 923 s each on 32 vCPUs (AMD EPYC).", "a search for a fragment's poses with the learned potential PET-MAD (130 atoms): 3,562 s on 16 vCPUs (Intel Xeon).", "a search for a step's saddles with the learned potential PET-MAD (130 atoms): 1,355 s on 16 vCPUs (Intel Xeon).", "rev-vdW-DF2 search for a saddle and its ends in our DFT code, with the learned potential PET-MAD choosing the steps (130 atoms): 8,014 s on 16 vCPUs (AMD EPYC).", "r²SCAN+rVV10 single point on a slab in our DFT code, with a search for lower electronic states, 2 runs (108 to 130 atoms): 306 to 771 s each on 32 vCPUs (AMD EPYC, Intel Xeon).", "optB88-vdW single point on a slab in our DFT code, with a search for lower electronic states, 2 runs (108 to 130 atoms): 135 to 342 s each on 32 vCPUs (AMD EPYC).", "RPBE single point on a slab in our DFT code, with a search for lower electronic states, 2 runs (108 to 130 atoms): 200 to 267 s each on 32 vCPUs (AMD EPYC).", "rev-vdW-DF2 single point on a slab in our DFT code, with a search for lower electronic states (108 atoms): 555 s on 16 vCPUs (Intel Xeon).", "rev-vdW-DF2 force constants of an adsorbate by finite differences in our DFT code, 4 runs (130 atoms): 1,029 to 4,542 s each on 16 vCPUs (AMD EPYC, Intel Xeon)."]}